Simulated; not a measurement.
{"formula": "YScMgRu", "space_group": "P4mm", "property": "plasma frequency and Fermi velocity", "method": {"name": "r²SCAN", "program": "The DFT code and BoltzTraP2 26.3.1", "known_error": "In our tests on 28 metals, its plasma frequencies missed the measured ones by 13% in the median and were mostly too high, most of all in the magnets Fe and FeSn, at 1.7 and 2.6 times the measured."}, "notes": ["BoltzTraP2 interpolated the bands from 228 irreducible k-points. The sums over the Fermi surface are at 300 K, without spin–orbit coupling. The plasma frequency is Drude's, unscreened. All electrons are taken to have one mean free path λ, which isn't calculated. Correlations that make electrons heavier are left out."], "values": {"plasma_frequency_eV": 3.42, "rms_fermi_velocity_1e5_m_per_s": 4.43, "resistivity_times_mean_free_path_1e-16_ohm_m2": 19.6, "lowest_plasma_frequency_eV": 2.96, "highest_plasma_frequency_eV": 4.19, "resistivity_times_mean_free_path_along_best_axis_1e-16_ohm_m2": 13.0, "resistivity_times_mean_free_path_along_worst_axis_1e-16_ohm_m2": 26.4}, "structure": {"cell": {"a": 3.345, "c": 7.916}, "sites": [["Y", "1a", 0, 0, 0], ["Sc", "1a", 0, 0, 0.398], ["Mg", "1b", 0.5, 0.5, 0.6789], ["Ru", "1b", 0.5, 0.5, 0.2206]], "relaxed_in": "r²SCAN", "starting_structure": "a calculated one from the Open Quantum Materials Database"}, "ground_state": {"method": "r²SCAN", "program": "dft", "energy_above_hull_meV_per_atom": 16, "magnetic_order": "none"}, "notes_on_the_results": {"notes": ["The plasma frequency is 2.96 eV in the ab plane and 4.19 along c, with a root mean square of 3.42. On their own k-mesh, these sums have 0.50 states per eV and atom at the Fermi level.", "The resistivity times λ is 26.4 × 10⁻¹⁶ Ω m² in the ab plane and 13.0 along c, with a harmonic mean of 19.6."]}, "run_times": {"this_property": ["r²SCAN single point with band energies, 3 runs (4 atoms, 486 k-points): from 12 s (bands at 92 k-points) to 17 s (bands at 320 k-points) on 4 vCPUs (AMD EPYC), summing to 41 s.", "BoltzTraP2, band interpolation and Boltzmann transport, 2 runs (4 atoms, 4 bands): 4 s (92 irreducible k-points) and 5 s (228 irreducible k-points) on 4 vCPUs (AMD EPYC).", "Together these used 3.3 vCPU-minutes."]}}